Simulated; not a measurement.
{"formula": "LiAlSiO4·H2O", "space_group": "Pna2_1", "property": "electric field gradients and quadrupole couplings", "method": {"name": "r²SCAN", "program": "dft", "known_error": "In our tests on 74 crystals, 83 quadrupole couplings of various elements lay typically 10% from the measured ones, and within 25% four times in five, though small ones can be far off."}, "notes": ["The gradients are for atoms at rest. Vzz is the tensor's principal value of largest size. A coupling is the size of eQVzz/h, for the isotope's tabulated quadrupole moment Q (Stone, IAEA, INDC(NDS)-0833, 2021). A site's number counts its element's sites in the structure's order.", "Our tests had no ²H. Where water or a CH₃, NH₃ or NH₄ group turns, a measured coupling is an average, and can be far smaller.", "The remaining notes are on the crystal's structure and ground state.", "The gap in r²SCAN is typically 20 to 30% too narrow, by our tests."], "caution": "Some of these results are doubtful; see the notes after them.", "structure": {"cell": {"a": 10.466, "b": 8.123, "c": 4.961}, "sites": [["Li", "4a", 0.1908, 0.1859, 0], ["Al", "4a", 0.1548, 0.5853, 0.0062], ["H", "4a", 0.0188, 0.9529, 0.6235], ["H", "4a", 0.0254, 0.8307, 0.3738], ["Si", "4a", 0.1441, 0.3752, 0.5073], ["O", "4a", 0.0234, 0.0816, -0.0418], ["O", "4a", 0.0041, 0.6662, 0.0691], ["O", "4a", 0.1725, 0.399, 0.1866], ["O", "4a", 0.1839, 0.5449, 0.6639], ["O", "4a", 0.2306, 0.2247, 0.6223]], "relaxed_in": "r²SCAN", "starting_structure": "a calculated one from the Materials Project"}, "values": {"sites": {"Li": {"Vzz_1e21_V_per_m2": 0.038, "asymmetry": 0.24, "isotope": "7Li", "quadrupole_coupling_size_MHz": 0.037, "highest_NQR_line_MHz": 0.019}, "Al": {"Vzz_1e21_V_per_m2": -0.72, "asymmetry": 0.38, "Vzz_axis": "at 18° to its shortest bond (to O)", "isotope": "27Al", "quadrupole_coupling_size_MHz": 2.54, "highest_NQR_line_MHz": 0.742}, "H1": {"Vzz_1e21_V_per_m2": 3.79, "asymmetry": 0.11, "isotope": "2H", "quadrupole_coupling_size_MHz": 0.262, "highest_NQR_line_MHz": 0.203}, "H2": {"Vzz_1e21_V_per_m2": 3.92, "asymmetry": 0.09, "isotope": "2H", "quadrupole_coupling_size_MHz": 0.271, "highest_NQR_line_MHz": 0.209}, "Si": {"Vzz_1e21_V_per_m2": -0.68, "asymmetry": 0.45}, "O1": {"Vzz_1e21_V_per_m2": -13.8, "asymmetry": 0.87, "isotope": "17O", "quadrupole_coupling_size_MHz": 8.56, "highest_NQR_line_MHz": 2.31}, "O2": {"Vzz_1e21_V_per_m2": 6.08, "asymmetry": 0.38, "isotope": "17O", "quadrupole_coupling_size_MHz": 3.76, "highest_NQR_line_MHz": 1.1}, "O3": {"Vzz_1e21_V_per_m2": 5.57, "asymmetry": 0.64, "isotope": "17O", "quadrupole_coupling_size_MHz": 3.45, "highest_NQR_line_MHz": 0.968}, "O4": {"Vzz_1e21_V_per_m2": 5.56, "asymmetry": 0.64, "isotope": "17O", "quadrupole_coupling_size_MHz": 3.44, "highest_NQR_line_MHz": 0.966}, "O5": {"Vzz_1e21_V_per_m2": 6.29, "asymmetry": 0.46, "isotope": "17O", "quadrupole_coupling_size_MHz": 3.89, "highest_NQR_line_MHz": 1.12}}}, "ground_state": {"method": "r²SCAN", "program": "dft", "energy_above_hull_meV_per_atom": 5, "magnetic_order": "none"}, "notes_on_the_results": {"notes": ["By Löwdin's projections, Al's p orbital along the axis of Vzz holds 0.40 electrons, and the two across it 0.38 each on average. These counts move charge from anions to cations, so they compare only between sites with like neighbours, and to about 0.03 electron. In our tests an imbalance of under 0.2 electron followed the gradient poorly.", "Where the asymmetry is near 1, Vzz's sign and axis say little."]}, "run_times": {"this_property": ["r²SCAN single point with electric field gradients (40 atoms, 96 k-points): 13 s on 16 vCPUs (AMD EPYC).", "r²SCAN single point (40 atoms, 96 k-points): 18 s on 16 vCPUs (AMD EPYC).", "Together these used 8.3 vCPU-minutes."]}}